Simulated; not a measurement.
{"formula": "LiB3O5", "space_group": "Pna2_1", "property": "relaxed structure and ground state", "method": {"name": "RPBE", "program": "dft", "in_general": "The crystal is relaxed with density functional theory in a plane-wave PAW code, using RPBE, a GGA functional, with spin. DFT starts from a learned potential's guess (PET-MAD or PET-OMat) where that lies near the starting structure, and from the starting structure too where the guess goes far. A few collinear magnetic orders are tried wherever a moment survives, and the relaxation keeps the starting symmetry unless such an order lowers it. All this is at 0 K, for perfectly ordered crystals, without zero-point energy, spin–orbit coupling, a Hubbard U or long-range dispersion forces."}, "structure": {"cell": {"a": 9.711, "b": 7.658, "c": 4.878}, "sites": [["Li", "4a", 0.1531, 0.0559, 0], ["B", "4a", 0.0097, 0.6671, 0.2119], ["B", "4a", 0.1654, 0.7478, 0.8439], ["B", "4a", 0.1724, 0.4428, 1.0278], ["O", "4a", 0.0635, 0.7975, 1.0369], ["O", "4a", 0.0758, 0.5109, 0.2311], ["O", "4a", 0.1057, 0.2952, 0.8695], ["O", "4a", 0.2031, 0.8836, 0.6768], ["O", "4a", 0.2194, 0.5825, 0.8298]], "relaxed_in": "RPBE", "starting_structure": "a measured one from the Crystallography Open Database", "before_relaxation": {"space_group": "Pna2_1", "cell": {"a": 8.444, "b": 7.378, "c": 5.142}, "sites": [["Li", "4a", 0.0872, 0.0667, 0], ["B", "4a", 0.0097, 0.6643, 0.1448], ["B", "4a", 0.1571, 0.7485, 0.7651], ["B", "4a", 0.1943, 0.4432, 0.9481], ["O", "4a", 0.0581, 0.7978, 0.9694], ["O", "4a", 0.0865, 0.5044, 0.152], ["O", "4a", 0.1161, 0.2954, 0.8008], ["O", "4a", 0.1613, 0.8748, 0.5707], ["O", "4a", 0.2388, 0.5903, 0.7646]]}}, "values": {"volume_Å3_per_atom": 10.08, "density_g_per_cm3": 2.19, "formation_energy_eV_per_atom": -2.293, "band_gap_eV": 6.45, "least_direct_gap_eV": 6.47, "magnetic_order": "none"}, "measured": ["Measured at 293 K: a = 8.444 Å, b = 7.378 Å and c = 5.142 Å (Acta Crystallographica B, 1997; COD 2101954). The relaxed volume is 13.2% larger. In the measured cell, the relaxed fractional coordinates put the farthest atom 0.66 Å from its measured place. One Li atom's 4 nearest O in the measured crystal lie at a mean of 2.04 Å, and in the relaxed one the same atoms lie at a mean of 2.45 Å. Either the calculation or the measurement may be at fault, since published coordinates are often much less sure than the cell."], "notes_on_the_results": {"notes": ["Relaxed LiB₃O₅: space group Pna2_1, 36 atoms in the primitive cell, 10.08 Å³ per atom, 2.19 g/cm³", "Neighbours: Li has 4 O at 1.99 to 2.17 Å [LiO₄, with angles of 65 to 141°]. B1 and B2 have 3 O at 1.36 to 1.42 Å. B3 has 4 O (1 at 1.46, 1 at 1.48 and 2 at 1.51 Å). O1, O3, O4 and O5 have 2 B at 1.37 to 1.51 Å (118 to 138° apart) and 1 Li at 1.99 to 2.17 Å. O2 has 2 B at 1.36 and 1.46 Å (125° apart). The shortest Li–Li distance is 3.94 Å.", "DFT ends in this structure from a learned potential's guess, which lay near the starting structure.", "Formation energy: −2.293 eV per atom, from bcc Li (space group Im-3m), α-rhombohedral B (space group R-3m) and O₂ molecules.", "Magnetism: no moments survive from a start with parallel spins.", "Band gap (RPBE): 6.45 eV, indirect, from a point near k = (0.5, 0.31, 0.29) to Γ. The least direct gap is 6.47 eV, at Γ. Here k is in the reciprocal axes of the conventional cell."]}, "run_times": {"this_calculation": ["The learned potential PET-MAD, first guess at the structure, which DFT may not use (36 atoms): 16 s on 4 vCPUs (Intel Xeon).", "RPBE single point, 2 runs (36 atoms): 42 s (108 k-points) and 56 s (45 k-points, spin-polarised) on 4 vCPUs (Intel Xeon).", "RPBE relaxation, 2 runs (36 atoms, 45 k-points): 10 s (2 steps) and 4.8 min (26 steps) on 16 vCPUs (AMD EPYC).", "RPBE single point with band energies (36 atoms, 45 k-points, bands at 55 k-points): 19 s on 16 vCPUs (Intel Xeon).", "RPBE single point with band energies, 2 runs (36 atoms, 45 k-points): 15 s (bands at 10 k-points) and 22 s (bands at 14 k-points) on 4 vCPUs (AMD EPYC).", "Together these used 94 vCPU-minutes."]}}